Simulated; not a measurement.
{"formula": "Ba2AgIn3Sn4", "space_group": "P-4m2", "property": "Bader charges", "method": {"name": "r²SCAN, with Bader's analysis of the density", "program": "our DFT code", "known_error": "In our tests on over 100 crystals, our DFT code's and VASP's mean charges of an element differed by 0.01 e in the median, and by about 0.3 e at most, in perchlorates, where our DFT code's match a calculation with all the electrons."}, "notes": ["Sites are numbered by element in the order of the structure's list, and are given only where an element's atoms differ by 0.05 e or more.", "A Bader charge is not an oxidation state: in a salt it's usually smaller, and in an alloy it also counts how the atoms share the space.", "Our own script averages the atoms' charges, and gives any maximum of the density on a bond between two like atoms of a non-metal or metalloid to those atoms.", "Electrons between the atoms, as in an electride, count as an atom's unless the density has a maximum there.", "The values leave out spin–orbit coupling.", "The remaining notes are on the crystal's structure and ground state.", "r²SCAN puts grey tin, the reference for Sn, about 0.1 eV per atom too far below white tin, the metal (against the real difference in Mehl et al., arXiv:2010.07168). So a metal's formation energy can be about 0.1 eV too high for each Sn atom, as our fit to measured intermetallics also finds, with a wide scatter. That changes its energy above the hull only where elemental Sn is a competing phase."], "values": {"mean_charges_e": {"Ba": 1.31, "Ag": -0.42, "In": -0.09, "Sn": -0.48}, "charges_of_unlike_sites_e": {"In1": -0.04, "In2": -0.11, "Sn1": -0.44, "Sn2": -0.44, "Sn3": -0.53}, "mean_basin_volumes_Å3": {"Ba": 30.3, "Ag": 26.3, "In": 28.0, "Sn": 33.2}}, "structure": {"cell": {"a": 5.167, "c": 11.374}, "sites": [["Ba", "2g", 0, 0.5, 0.24], ["Ag", "1a", 0, 0, 0], ["In", "1b", 0.5, 0.5, 0], ["In", "2g", 0, 0.5, 0.629], ["Sn", "1c", 0.5, 0.5, 0.5], ["Sn", "1d", 0, 0, 0.5], ["Sn", "2g", 0, 0.5, 0.8774]], "relaxed_in": "r²SCAN", "starting_structure": "a calculated one from the Alexandria database"}, "ground_state": {"method": "r²SCAN", "program": "our DFT code", "energy_above_hull_meV_per_atom": 41, "magnetic_order": "none"}, "run_times": {"this_property": ["Our DFT code, r²SCAN single point with Bader charges (10 atoms, 294 k-points): 47 s on 4 vCPUs (AMD EPYC)."]}}